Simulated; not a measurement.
{"formula": "LaSbO4", "space_group": "P2_1/c", "property": "point defect", "of": {"defect": "Si on Sb's site"}, "method": {"name": "r²SCAN supercell at one k-point, searched from several starting structures in PBEsol, relaxed in VASP, given its energies by single points in our DFT code, corrected for its size, and set against HSE06's band edges", "program": "VASP 6.6.1 for the supercells' structures, with our DFT code for their energies, our DFT code for the band edges and the permittivity, and pydefect 0.10.1 for the correction", "known_error": "Twenty-four acceptors' levels were 0.26 eV from measured ones on average, and mostly too deep; formation energies were 0.5 eV off for Schottky and Frenkel pairs, nearly all in halides, and a like calculation of neutral oxygen vacancies was 0.8 eV off. All those tests but the oxygen vacancies' had VASP's energies for the supercells, and not our DFT code's. The cells weren't relaxed again in our DFT code, which would usually change the energies only slightly. A capture's relaxation and emission peak are more sensitive to that."}, "notes": ["Charges from +3 to −1 were calculated, in a supercell of 96 atoms whose images lie 10.8 Å apart. There, at one mean-value k-point, away from Γ, VASP relaxed 16 defect structures with PBEsol, and then, with r²SCAN, the best at each charge that the defect held. A relaxation stops, often at its first step in the second functional, once it is predicted to gain under 4 meV more in the first or 8 meV in the second, and that gain is counted. One that runs out of steps may have up to 50 meV left. The size correction (after Kumagai and Oba) uses a static permittivity of 12.4 to 18.3 by axis.", "This Si has no valence electron left to give once the defect's charge is −1, so at +1 the further holes are on the host's atoms. Only the nearest neighbours are listed, so longer bonds may be left out. HSE06 often makes so wide a gap too narrow, by a few tenths of an eV or, in the widest, by over 2 eV, so levels may lie further from one edge or both than is given, and one just inside the true gap may be missed. The edges' error also passes into the formation energies of charged states, and of those with a shallow or localised carrier.", "The remaining notes are on the crystal's structure and ground state.", "The gap in r²SCAN is typically 20 to 30% too narrow, by our tests."], "caution": "Some of these results are doubtful; see the notes after them.", "structure": {"cell": {"a": 5.421, "b": 5.095, "c": 13.672, "beta": 109.52}, "sites": [["La", "4e", 0.1553, 0.1994, 0.1638], ["Sb", "4e", 0.4189, 0.2485, 0.4306], ["O", "4e", 0.0877, 0.1244, 0.333], ["O", "4e", 0.2563, 0.5638, 0.4722], ["O", "4e", 0.3632, 0.0714, 0.5552], ["O", "4e", 0.4948, 0.1045, 0.8136]], "relaxed_in": "r²SCAN", "starting_structure": "a calculated one from the Materials Project"}, "values": {"host_band_gap_eV": 4.96, "stable_charges": [1, -1], "further_charges_may_be_stable": true, "transition_levels": [{"charges": "+1/-1", "above_valence_band_eV": 1.6, "below_conduction_band_eV": 3.36}], "formation_energy_with_fermi_level_at_valence_band_top_eV": {"+1": 0.91, "0": 2.53, "-1": 4.12}, "formation_energy_with_fermi_level_in_mid_gap_eV": 1.64, "growth_for_these_energies": {"favours_the_defect": "most", "chemical_potentials_from_elements_at_0_K_eV": {"Si": -6.86, "Sb": -2.59}, "in_equilibrium_with": ["O₂ gas at 1000 K and 1 bar", "solid La₂Si₂O₇ from the Materials Project"]}, "capture_of_a_carrier": {"charge_before": 0, "captures": "electron", "zero_phonon_line_eV": 3.37, "relaxation_energy_eV": 1.78, "mean_phonon_energy_meV": 62, "huang_rhys_factor": 28.8, "classical_barrier_to_nonradiative_capture_eV": 0.36, "emission_peak_if_radiative_eV": 1.6, "emission_width_at_300_K_eV": 0.85}}, "ground_state": {"method": "r²SCAN", "program": "our DFT code", "energy_above_hull_meV_per_atom": 0, "magnetic_order": "none"}, "notes_on_the_results": {"notes": ["Aligned by the mean electrostatic potential, HSE06's valence-band top lies 0.78 eV below r²SCAN's, and its conduction-band bottom 0.34 eV above r²SCAN's, whose gap is 3.84 eV with the supercell's settings. These values leave out spin–orbit coupling, which hardly changes the ground state's gap. Unless it is said below, a deep level stays put while those edges move, so its depth changes by that edge's shift.", "The formation energies and levels are from single points in our DFT code with r²SCAN, at the same k-point, on the structures that VASP relaxed: the perfect cell's and the defect's at charges of +2, +1, 0 and −1. The elements' energies are our DFT code's too, as the chemical potentials are. The structures, the spins, the orbitals that decide which states count and the relaxation that follows a capture are VASP's. So are r²SCAN's own gap and band edges above, and the energy by which the perfect crystal traps a carrier, which therefore compares only roughly with the energies here.", "The level (+1/−1) takes more than one electron at once, but there the charge 0 lies 0.01 eV higher, so near that a negative U isn't shown.", "At a charge of −1, it has 6 O at 1.73 to 1.96 Å, where Sb had 6 O at 1.93 to 2.05 Å. At a charge of +1, it has 6 O at 1.73 to 1.87 Å, where Sb had 6 O at 1.93 to 2.05 Å, and lies 0.4 Å off the site, and two O have formed a bond of 1.53 Å. At a charge of +2, with one unpaired electron and 53% of the atoms' spin on two O, it has 6 O at 1.71 to 2.03 Å, where Sb had 6 O at 1.93 to 2.05 Å, and lies 0.5 Å off the site, and one O atom has moved 0.8 Å towards the defect's site, and two O have formed a bond of 1.45 Å.", "At a charge of 0 the defect can capture an electron from the conduction-band bottom, which frees 3.37 eV. The atoms then move, by 4.3 amu^½ Å in mass-weighted distance, and give 1.78 eV to phonons, so the emission peaks at 1.60 eV. Of that relaxation, 0.36 eV is the correction for the cell's size, mostly for the ions' polarisation beyond it. The motion and its forces are only those within the cell. By the forces that set off that motion, the phonons' mean energy is 62 meV, and so the Huang–Rhys factor is 29. That makes the band 0.78 eV wide at half its height in the cold, and 0.85 eV at 300 K. The two states' parabolas cross 0.36 eV up, which is the classical barrier to capture without light. Any error in HSE06's gap passes into these energies. This capture is at the level (0/−1), 1.59 eV above the valence-band top and 3.37 eV below the conduction-band bottom. That isn't among the levels above, since the state at a charge of 0 misses being stable by 0.01 eV where it comes nearest. In that state, with one unpaired electron and 91% of the atoms' spin on two O, it has 6 O at 1.74 to 1.83 Å, where Sb had 6 O at 1.93 to 2.05 Å. Stiff modes rule the phonons' mean energy, so the Huang–Rhys factor is a lower bound. The electron is taken from its band's edge, though by this method it first traps itself in this crystal, by 0.42 eV, which would lower the zero-phonon line by as much. In our tests in GaN, this method's emission peaks were 0.15 to 0.9 eV too low.", "At a charge of +2 the last hole lies on the host, is repelled by the defect, and is bound by less than the valence-band top moves from r²SCAN to HSE06, so that charge isn't counted. Whether a charge more positive than +1 is stable isn't known, since that turns on an energy that this method can't give.", "These numbers aren't settled, and are only for information. With the Fermi level at the valence-band top, the formation energy came out at 0.31 eV at a charge of +2. Counted from the valence-band top, the runs put the level (+2/+1) at 0.60 eV.", "O₂ is taken as no richer than at 1000 K and 1 bar, and all else is at 0 K. With the Fermi level less than 0.84 eV below the conduction-band bottom its energy is below zero, so it would form until it had pushed the Fermi level back.", "The remaining notes are on the crystal's structure and ground state.", "Only estimates put some other structures of this formula higher, so one may still be lower. They rest partly on a stored DFT result in ABINIT's r²SCAN, shifted by a fit to the scale of our DFT code's r²SCAN, and partly on a structure that a learned potential relaxed, and DFT didn't."]}, "run_times": {"this_property": ["Our DFT code, r²SCAN single point, 6 runs: from 17 s (24 atoms, 32 k-points) to 88 s (96 atoms, 1 k-point) on 4 vCPUs, summing to 5.7 min.", "Our DFT code, HSE06 single point (24 atoms, 18 k-points): 1.7 min on 16 vCPUs (AMD EPYC).", "Our DFT code, r²SCAN single point with band energies (24 atoms, 60 k-points, bands at 4 k-points): 11 s on 16 vCPUs (AMD EPYC).", "Our DFT code, r²SCAN DFPT Γ-point phonons, permittivity and Born charges with their ground state (24 atoms, 32 k-points, further k-points of its own for the field's response): 80 s on 16 vCPUs (AMD EPYC).", "pydefect, finite-size charge corrections, 18 runs: 2 to 3 s each on 4 vCPUs (AMD EPYC), summing to 44 s.", "Its runs, timed or not, include those on the perfect crystal, and any on an element, but not those behind its hull of competing phases."]}}